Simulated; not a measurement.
{"material": "amorphous Nd₀.₆Sc₀.₄O₁.₀₉N₀.₂₇ on GaN", "family": "amorphous insulators on GaN and silicon carbide", "design": {"channel": "GaN", "host": "Nd", "guest": "Sc", "share": 0.4, "nitrogen": 0.2}, "what": "one cell of amorphous Nd₀.₆Sc₀.₄O₁.₀₉N₀.₂₇", "formula": "Nd25Sc17N12O45", "method": "Quenched from the melt with the learned potential PET-MAD, which also gave the vibrations, and relaxed with its cell in r²SCAN (our DFT code). The gap with vibrations is from one snapshot, so its difference from the gap at rest is noisy. A gap is at Γ. It passes over one filled level for every 20 anions, and up to as many empty ones that are spread over fewer than ten atoms. The optical permittivity is from r²SCAN in VASP.", "check_against_measurements": {"summary": "Barriers for holes were compared with 18 photoemission values from three groups, mostly of simple oxides on GaN. A change of insulator within one group's values was 0.63 eV off, against 1.03 eV for predicting no change, but among the metal oxides alone it was hardly better than predicting no change. Barriers for electrons failed the same check (1.6 eV off, no better than no change), and oxynitrides, the interface's own dipole and the other properties are unchecked.", "properties": {"barrier for holes": {"bar": "missed, with an error in a change of 0.63 eV, where 0.5 was allowed and predicting no change gives 1.03", "least_change_taken_as_resolved": "0.65 eV"}}, "failed": {"barrier for electrons": "an error in a change of 1.63 eV, against a bar of 0.50 and 1.60 for predicting no change"}}, "known_limit": "Against 12 measured cases on GaN and SiC, ten of this method's conduction edges were within about 0.8 eV, as often high as low. MgO's was about 3 eV too low, and that of an oxide of Al and Ti 1.5 eV too high. So a change in the barrier for electrons between insulators was no better than predicting none. Where our DFT code holds a lanthanide's 4f shell in the core, it uses pslibrary's PAW files with an added f projector. That projector was set by agreement with VASP, so a repeat in VASP isn't wholly independent.", "caveats": ["The learned potential treated Nd as La. DFT has Nd with its 4f shell in the core, so the edges leave out any 4f levels.", "By our own rule, a cell is partly crystallised if its cations' strongest Bragg peak is over half a perfect crystal's. Glassy ones have 0.15 to 0.4 of it, and some lie between.", "The hybrid's gaps of these glasses can miss those of real films by about 2 eV either way. Silica's is 9.9 eV against a measured 8.9 (Afanas'ev and Stesmans, 2000), and MgO's barriers on GaN are 2.3 eV for holes and 0.1 for electrons, against a measured 1.2 and 2.8 (Supardan and colleagues, 2019)."], "quench_ps": 13.8, "partly_crystallised": false, "density_g_cm3": 5.598, "optical_permittivity_zz": 4.77, "gap_ev": {"r2scan": 2.347, "hse06": 3.041, "dielectric_dependent_pbe0": 3.481, "dielectric_dependent_pbe0_with_vibrations": 3.258}, "cations": {"Nd": {"anions_around": 6.36, "median_bond_angstrom": 2.433}, "Sc": {"anions_around": 5.059, "median_bond_angstrom": 2.086}}, "largest_force_left_ev_angstrom": 0.035, "structure_from_learned_potential": {"lattice_angstrom": [[11.737, 0.0, 0.0], [0.0, 11.737, 0.0], [0.0, 0.0, 11.737]], "sites_fractional": [["Nd", 0.2009, 0.3869, 0.7735], ["O", 0.7493, 0.0579, 0.1476], ["N", 0.255, 0.4313, 0.5795], ["Sc", 0.9346, 0.5937, 0.0204], ["Nd", 0.7128, 0.2603, 0.1602], ["Nd", 0.2493, 0.6353, 0.5664], ["Sc", 0.9203, 0.0678, 0.1598], ["Nd", 0.6691, 0.4761, 0.461], ["O", 0.5432, 0.1503, 0.215], ["N", 0.7495, 0.636, 0.0553], ["O", 0.4189, 0.6029, 0.1843], ["Nd", 0.3151, 0.9061, 0.4531], ["N", 0.6101, 0.3655, 0.9795], ["Sc", 0.9235, 0.8839, 0.9021], ["N", 0.3748, 0.9601, 0.9108], ["Sc", 0.0426, 0.6395, 0.7986], ["Nd", 0.3992, 0.0644, 0.7192], ["N", 0.4109, 0.3286, 0.7845], ["Nd", 0.3103, 0.433, 0.3148], ["Sc", 0.2544, 0.5669, 0.0496], ["O", 0.941, 0.7687, 0.7279], ["O", 0.0793, 0.2555, 0.8733], ["Sc", 0.0827, 0.4156, 0.517], ["O", 0.5549, 0.8587, 0.1079], ["Sc", 0.1341, 0.6729, 0.3005], ["Nd", 0.8708, 0.2007, 0.4332], ["O", 0.3443, 0.2335, 0.3046], ["O", 0.9854, 0.6757, 0.1777], ["Nd", 0.3536, 0.767, 0.8349], ["Nd", 0.8747, 0.4116, 0.692], ["Nd", 0.6033, 0.9646, 0.2701], ["O", 0.3307, 0.8907, 0.654], ["Sc", 0.071, 0.7992, 0.0965], ["O", 0.026, 0.0021, 0.844], ["Nd", 0.7414, 0.699, 0.7796], ["Nd", 0.9467, 0.4543, 0.2864], ["O", 0.1606, 0.8393, 0.238], ["Nd", 0.19, 0.0899, 0.9387], ["O", 0.8349, 0.2031, 0.7329], ["N", 0.2, 0.1053, 0.7195], ["Nd", 0.3392, 0.8838, 0.1195], ["N", 0.8595, 0.5343, 0.8534], ["O", 0.5606, 0.7614, 0.8702], ["O", 0.5127, 0.9709, 0.4667], ["O", 0.3914, 0.567, 0.9386], ["Sc", 0.7561, 0.4711, 0.9828], ["Nd", 0.1564, 0.1521, 0.2779], ["O", 0.2846, 0.6476, 0.3684], ["O", 0.6128, 0.3417, 0.6092], ["N", 0.1883, 0.7105, 0.743], ["Sc", 0.4215, 0.367, 0.5992], ["Sc", 0.3916, 0.2073, 0.1471], ["Sc", 0.2021, 0.1867, 0.5679], ["O", 0.7049, 0.8209, 0.6174], ["O", 0.8948, 0.3972, 0.4811], ["Nd", 0.5948, 0.9495, 0.9344], ["Nd", 0.1205, 0.8993, 0.6868], ["O", 0.1162, 0.3321, 0.3622], ["O", 0.768, 0.9013, 0.8476], ["O", 0.7163, 0.0958, 0.4751], ["O", 0.1151, 0.5174, 0.9405], ["N", 0.3096, 0.3446, 0.0656], ["O", 0.7667, 0.5734, 0.6178], ["O", 0.1248, 0.8106, 0.4995], ["O", 0.2874, 0.075, 0.1314], ["O", 0.8979, 0.8216, 0.3932], ["Nd", 0.5516, 0.6564, 0.0457], ["O", 0.1605, 0.532, 0.1931], ["Nd", 0.6268, 0.27, 0.7864], ["Nd", 0.9148, 0.6768, 0.5276], ["O", 0.8973, 0.2402, 0.2358], ["Nd", 0.7978, 0.7368, 0.2372], ["N", 0.4752, 0.4239, 0.4303], ["Nd", 0.7646, 0.0091, 0.6532], ["O", 0.9607, 0.0153, 0.582], ["O", 0.0364, 0.5282, 0.6597], ["O", 0.1768, 0.0534, 0.4525], ["Sc", 0.0093, 0.1599, 0.7379], ["O", 0.9496, 0.9173, 0.0735], ["O", 0.6215, 0.7592, 0.351], ["Sc", 0.4338, 0.3968, 0.9455], ["O", 0.3822, 0.2002, 0.5596], ["O", 0.002, 0.7368, 0.9464], ["O", 0.6997, 0.3105, 0.3479], ["N", 0.8908, 0.4288, 0.0866], ["Sc", 0.4489, 0.6872, 0.3317], ["O", 0.4157, 0.8518, 0.294], ["N", 0.0586, 0.2792, 0.6236], ["Nd", 0.0678, 0.343, 0.0484], ["O", 0.9793, 0.0496, 0.3166], ["O", 0.8142, 0.5874, 0.3524], ["Nd", 0.5342, 0.211, 0.4199], ["O", 0.5984, 0.077, 0.772], ["O", 0.063, 0.1422, 0.092], ["Sc", 0.5789, 0.8181, 0.5091], ["O", 0.2334, 0.7414, 0.0275], ["O", 0.0631, 0.5766, 0.4242], ["Sc", 0.0159, 0.9363, 0.4351], ["O", 0.4426, 0.7209, 0.5122]]}, "structure_after_r2scan": {"lattice_angstrom": [[11.485, -0.157, -0.221], [-0.157, 11.555, -0.347], [-0.221, -0.347, 11.77]], "sites_fractional": [["Nd", 0.2114, 0.3787, 0.7829], ["O", 0.761, 0.0479, 0.1079], ["N", 0.2608, 0.4639, 0.5949], ["Sc", 0.9207, 0.6042, 0.0401], ["Nd", 0.699, 0.2443, 0.1438], ["Nd", 0.2843, 0.6631, 0.5776], ["Sc", 0.9308, 0.0829, 0.1549], ["Nd", 0.6686, 0.4443, 0.4537], ["O", 0.5382, 0.1073, 0.1231], ["N", 0.7476, 0.6328, 0.0738], ["O", 0.4144, 0.5984, 0.1887], ["Nd", 0.3206, 0.9035, 0.4489], ["N", 0.6123, 0.342, 0.9732], ["Sc", 0.9329, 0.8782, 0.9059], ["N", 0.3768, 0.9611, 0.9218], ["Sc", 0.044, 0.6333, 0.8096], ["Nd", 0.3985, 0.0414, 0.7324], ["N", 0.4302, 0.3366, 0.7609], ["Nd", 0.2948, 0.4466, 0.3292], ["Sc", 0.2699, 0.5763, 0.0658], ["O", 0.9326, 0.767, 0.7378], ["O", 0.0639, 0.2547, 0.867], ["Sc", 0.0946, 0.4259, 0.5307], ["O", 0.5436, 0.8492, 0.1069], ["Sc", 0.109, 0.7105, 0.3437], ["Nd", 0.8429, 0.174, 0.4319], ["O", 0.3582, 0.2626, 0.271], ["O", 0.9999, 0.6849, 0.1882], ["Nd", 0.3473, 0.7654, 0.8596], ["Nd", 0.8712, 0.4061, 0.6881], ["Nd", 0.6306, 0.9726, 0.245], ["O", 0.3244, 0.8681, 0.6671], ["Sc", 0.0908, 0.8083, 0.1093], ["O", 0.9876, 0.005, 0.8147], ["Nd", 0.7281, 0.6924, 0.7739], ["Nd", 0.9478, 0.4272, 0.2952], ["O", 0.1771, 0.8603, 0.2606], ["Nd", 0.1809, 0.1054, 0.9444], ["O", 0.8258, 0.2013, 0.7069], ["N", 0.2005, 0.098, 0.7213], ["Nd", 0.3548, 0.9105, 0.1337], ["N", 0.8434, 0.5293, 0.8566], ["O", 0.5574, 0.7483, 0.8722], ["O", 0.4815, 0.0082, 0.5486], ["O", 0.3927, 0.556, 0.9469], ["Sc", 0.7507, 0.4615, 0.985], ["Nd", 0.1754, 0.1562, 0.2836], ["O", 0.2803, 0.67, 0.3743], ["O", 0.5964, 0.3076, 0.5765], ["N", 0.1819, 0.7126, 0.7509], ["Sc", 0.4225, 0.3848, 0.5928], ["Sc", 0.3932, 0.2027, 0.1145], ["Sc", 0.1993, 0.1798, 0.5719], ["O", 0.7116, 0.8242, 0.6122], ["O", 0.8771, 0.3679, 0.4776], ["Nd", 0.5963, 0.9592, 0.9507], ["Nd", 0.1192, 0.8923, 0.6894], ["O", 0.1247, 0.3322, 0.373], ["O", 0.7672, 0.8882, 0.8665], ["O", 0.6881, 0.0289, 0.4344], ["O", 0.1328, 0.5165, 0.9238], ["N", 0.304, 0.2835, 0.9848], ["O", 0.756, 0.5564, 0.6139], ["O", 0.1346, 0.8125, 0.5029], ["O", 0.2711, 0.0809, 0.1256], ["O", 0.9371, 0.7928, 0.3912], ["Nd", 0.55, 0.66, 0.0507], ["O", 0.1728, 0.4865, 0.1721], ["Nd", 0.6252, 0.2597, 0.7673], ["Nd", 0.9095, 0.6633, 0.5414], ["O", 0.8727, 0.2327, 0.2491], ["Nd", 0.7949, 0.7135, 0.2637], ["N", 0.4744, 0.5071, 0.4402], ["Nd", 0.79, 0.9913, 0.7009], ["O", 0.9534, 0.0213, 0.5716], ["O", 0.015, 0.5344, 0.6556], ["O", 0.178, 0.0503, 0.4489], ["Sc", 0.008, 0.1612, 0.7271], ["O", 0.0108, 0.949, 0.0568], ["O", 0.6222, 0.783, 0.3364], ["Sc", 0.4409, 0.3845, 0.9287], ["O", 0.3532, 0.2356, 0.5205], ["O", 0.0037, 0.732, 0.9615], ["O", 0.6571, 0.2619, 0.3354], ["N", 0.8859, 0.426, 0.0948], ["Sc", 0.4672, 0.6582, 0.3584], ["O", 0.4405, 0.9833, 0.3119], ["N", 0.0692, 0.288, 0.6304], ["Nd", 0.0678, 0.3624, 0.0353], ["O", 0.9707, 0.0468, 0.3142], ["O", 0.8049, 0.5614, 0.3615], ["Nd", 0.5078, 0.1636, 0.4281], ["O", 0.6095, 0.0682, 0.7872], ["O", 0.0653, 0.1839, 0.1139], ["Sc", 0.598, 0.8767, 0.4979], ["O", 0.2479, 0.7496, 0.045], ["O", 0.0566, 0.5699, 0.4264], ["Sc", 0.0233, 0.9452, 0.4342], ["O", 0.4587, 0.7671, 0.498]]}, "run_times": ["r²SCAN and HSE06 on the channel's crystal in our DFT code (4 atoms): 11 s on 16 vCPUs (Intel Xeon).", "melt, quench and vibrations of the glass with PET-MAD, 6 runs (99 atoms): 1,910 to 2,175 s each on 4 vCPUs (AMD EPYC).", "r²SCAN relaxation of the glass in our DFT code, 6 runs (99 atoms): 373 to 821 s each on 16 vCPUs (Intel Xeon).", "levels of the glass in our DFT code, once with HSE06 and twice with dielectric-dependent PBE0, 6 runs (99 atoms): 440 to 670 s each on 16 vCPUs (Intel Xeon).", "melt and quench of the insulator on the channel with PET-MAD, 10 runs (282 atoms): 551 to 1,430 s each on 16 vCPUs (AMD EPYC, Intel Xeon).", "r²SCAN relaxation of the stack in our DFT code, 10 runs (372 atoms): 757 to 1,486 s each on 16 vCPUs (Intel Xeon)."]}